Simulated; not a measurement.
{"formula": "LaY2Rh", "space_group": "Cmcm", "property": "magnetic ground state among collinear orders", "method": {"name": "r²SCAN", "program": "dft", "known_error": "On metals with no moment on V to Ni or in an f shell in our tests, it told rightly whether a magnet has a net moment or is an antiferromagnet in 4 of 7, gave moments to 7 of 18 that have no magnetic order, and made weak magnets' moments several times too large. Its competing phases and elements may have used any of our builds. Put on one zero, their energies agreed within 0.13 meV per atom in nine of ten, but about one magnetic run in fifty ended in another state."}, "notes": ["The moments are spins alone, and a site's is that within a sphere whose radius is about 0.4 of its atom's shortest bond.", "The polarisation is averaged over about 0.1 eV."], "caution": "Some of these results are doubtful; see the notes after them.", "values": {"magnetic_order": "ferromagnetic", "kind_of_order_is_decided_in_this_method": false, "net_moment_μB_per_formula_unit": 0.8, "magnetisation_T": 0.08, "site_moments_μB": {"La": 0.07, "Y": 0.1}, "spin_polarisation_at_fermi_level_percent": 9, "list_of_orders": [{"order": "parallel spins", "energy_meV_per_magnetic_atom": 0}, {"order": "no moments", "energy_meV_per_magnetic_atom": 9.4}]}, "structure": {"cell": {"a": 3.806, "b": 12.494, "c": 9.744}, "sites": [["La", "4c", 0, 0.0826, 0.25], ["Y", "8f", 0, 0.3568, 0.0715], ["Rh", "4c", 0, 0.7523, 0.25]], "relaxed_in": "r²SCAN", "starting_structure": "a calculated one from the Alexandria database"}, "ground_state": {"method": "r²SCAN", "program": "dft", "energy_above_hull_meV_per_atom": 41}, "notes_on_the_results": {"notes": ["By their coarse meshes of k-points, the list's energies can be several meV off.", "Another structure of this formula, one from Alexandria in space group Pnma, lies 40 meV per atom below the crystal.", "The magnetic order is undecided, since a rougher run with opposed spins, which are slight within the atomic spheres, ended near or below parallel spins and wasn't followed up. The values are for the lowest of the other states. DFT often gives a metal weak moments that the real one lacks, so this one's may not be real.", "No state is clearly lower than this one, of those found from nine collinear starts. The list's distances and energies, per La or Y atom, are from rougher runs with fewer k-points, on the structure relaxed from parallel spins. With the two compared states relaxed and with the full k-points, the best other state lies 6.7 meV per La or Y atom higher. One rougher run, whose opposed spins are slight within the atomic spheres, ended 0.7 meV per La or Y atom below parallel spins, and isn't counted among the other states. So parallel spins may lead by less or not at all."]}}